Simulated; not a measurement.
{"formula": "La4Zn3Sb8", "space_group": "I-42m", "property": "Bader charges", "method": {"name": "r²SCAN+rVV10, with Bader's analysis of the density", "program": "our DFT code", "known_error": "In our tests on over 100 crystals, our DFT code's and VASP's mean charges of an element differed by 0.01 e in the median, and by about 0.3 e at most, in perchlorates, where our DFT code's match a calculation with all the electrons."}, "notes": ["Sites are numbered by element in the order of the structure's list, and are given only where an element's atoms differ by 0.05 e or more.", "A Bader charge is not an oxidation state: in a salt it's usually smaller, and in an alloy it also counts how the atoms share the space.", "Our own script averages the atoms' charges, and gives any maximum of the density on a bond between two like atoms of a non-metal or metalloid to those atoms.", "Electrons between the atoms, as in an electride, count as an atom's unless the density has a maximum there.", "The values leave out spin–orbit coupling."], "values": {"mean_charges_e": {"La": 1.5, "Zn": 0.18, "Sb": -0.81}, "charges_of_unlike_sites_e": {"Sb1": -0.64, "Sb2": -0.63, "Sb3": -1.0}, "mean_basin_volumes_Å3": {"La": 23.3, "Zn": 16.6, "Sb": 33.3}}, "structure": {"cell": {"a": 6.244, "c": 20.995}, "sites": [["La", "8i", 0.2468, 0.2468, 0.1308], ["Zn", "2a", 0, 0, 0], ["Zn", "4c", 0, 0.5, 0], ["Sb", "4d", 0, 0.5, 0.25], ["Sb", "4e", 0, 0, 0.2507], ["Sb", "8i", 0.2467, 0.2467, 0.4245]], "relaxed_in": "r²SCAN+rVV10", "starting_structure": "a calculated one, made by putting other elements into a structure from the Materials Project or the Crystallography Open Database and relaxing it with the learned potential PET-OMat"}, "ground_state": {"method": "r²SCAN+rVV10", "program": "our DFT code", "energy_above_hull_meV_per_atom": 0, "magnetic_order": "none"}, "run_times": {"this_property": ["Our DFT code, r²SCAN+rVV10 single point with Bader charges (15 atoms, 243 k-points): 33 s on 16 vCPUs (AMD EPYC)."]}}